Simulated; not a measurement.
{"formula": "Ag5(PO4)Se", "space_group": "P4/nmm", "property": "relaxed structure and formation energy", "method": {"name": "r²SCAN", "program": "dft", "known_error": "On oxides and halides in our tests, it missed measured formation enthalpies by 0.07 eV per atom and volumes by 1% on average. Its competing phases and elements may have used one too. Put on one zero, their energies agreed within 0.13 meV per atom in nine of ten, but about one magnetic run in fifty ended in another state."}, "notes": ["A learned potential took the relaxation's first steps, and DFT finished it. No distortion of lower symmetry was looked for, except any that an order of spins or orbitals brings, so the crystal may be unstable against one.", "The hull is built from a list of measured and predicted phases of these elements, in the same method. Most of those were relaxed by a learned potential and then loosely by DFT, which in a few left the potential's cell as it was.", "In our tests the cohesive energies of 22 transition metals missed by 0.4 eV per atom on average, and a compound carries its elements' errors in proportion.", "A label such as Ag1 counts that element's sites, in the structure's order.", "Our list of phases has no other structure of this formula, so none was compared.", "r²SCAN puts Cu's and Ag's filled d levels too high, so such a compound's gap is typically 0.8 to 1.5 eV too narrow, and can close."], "caution": "Some of these results are doubtful; see the notes after them.", "structure": {"origin_choice": 2, "cell": {"a": 6.872, "c": 7.29}, "sites": [["Ag", "2c", 0.25, 0.25, 0.0308], ["Ag", "8j", 0.032, 0.032, 0.3053], ["P", "2a", 0.75, 0.25, 0], ["O", "8i", 0.25, 0.5656, 0.8775], ["Se", "2c", 0.25, 0.25, 0.5082]], "relaxed_in": "r²SCAN", "before_relaxation": {"source": "a calculated one from the Materials Project", "space_group": "P4/nmm", "origin_choice": 2, "cell": {"a": 6.985, "c": 7.364}, "sites": [["Ag", "2c", 0.25, 0.25, 0.0303], ["Ag", "8j", 0.0307, 0.0307, 0.3043], ["P", "2a", 0.75, 0.25, 0], ["O", "8i", 0.25, 0.5663, 0.8768], ["Se", "2c", 0.25, 0.25, 0.4995]]}}, "values": {"formation_energy_eV_per_atom": -0.974, "energy_above_hull_meV_per_atom": 0, "cohesive_energy_eV_per_atom": 3.85, "band_gap_eV": 0.62, "gap_is_direct": false, "least_direct_gap_eV": 0.97, "density_g_per_cm3": 6.88, "volume_Å3_per_atom": 15.65, "magnetic_order": "none", "dimensions_of_bonding": 3, "is_polar": false, "nearest_neighbours_Å": {"P–O": 1.55, "Ag–O": 2.36, "Ag–Se": 2.58}, "neighbours": {"Ag1": "4 O at 2.44 Å and 4 Ag at 2.91 Å", "Ag2": "2 O at 2.36 Å, 2 Se at 2.58 and 3.06 Å and 4 Ag (2 at 2.91 and 2 at 3.00 Å)", "P": "4 O at 1.55 Å", "O": "1 P at 1.55 Å and 3 Ag (2 at 2.36 and 1 at 2.44 Å)", "Se": "8 Ag (4 at 2.58 and 4 at 3.06 Å)"}, "shortest_distances_of_other_pairs_Å": {"Ag–P": 3.31}, "lowest_mixture_of_other_formulas": [{"formula": "Ag3PO4", "space_group": "C2/c", "share_of_atoms": 0.727, "formation_energy_eV_per_atom": -1.234, "structure_is_by_analogy": true}, {"formula": "Ag2Se", "space_group": "P2_12_12_1", "share_of_atoms": 0.273, "formation_energy_eV_per_atom": -0.132, "structure_is_from": "the Materials Project"}], "energy_above_that_mixture_meV_per_atom": -40}, "notes_on_the_results": {"notes": ["With a gap as narrow as this crystal's, r²SCAN can put the wrong valley lowest, as it does in Ge.", "Through its 4 O, Ag1 shares edges with 4 Ag, and corners with 4 P. Through its 2 O and 2 Se, Ag2 shares edges with 4 Ag, and corners with 10 Ag (Ag–Se–Ag 71 to 171°) and 2 P. Through its 4 O, P shares corners with 12 Ag.", "The formation energy is relative to fcc Ag, black P (measured enthalpies usually start from red P or else from white P, which lies higher), O₂ molecules and trigonal Se.", "The Ag₃PO₄ in the mixture lies 12 meV per atom below a measured form, which is in space group P-43n (COD 1007043).", "The relaxed crystal is itself among the listed phases, one from the Materials Project, and the Materials Project or the COD lists a sample in its space group.", "No moments survive from a start with parallel spins.", "The band gap is indirect, from M to Γ. The least direct gap lies at Γ."]}, "run_times": {"relaxation_and_ground_state": ["r²SCAN single point, 3 runs (22 atoms): from 18 s (128 k-points) to 31 s (108 k-points) on 4 vCPUs (Intel Xeon), summing to 75 s.", "r²SCAN relaxation (22 atoms, 54 k-points, 5 steps): 40 s on 4 vCPUs (Intel Xeon Platinum 8375C).", "r²SCAN single point with band energies, 2 runs (22 atoms, 108 k-points): 28 s (bands at 6 k-points) and 67 s (bands at 58 k-points) on 4 vCPUs (Intel Xeon).", "Together these used 14 vCPU-minutes."]}}